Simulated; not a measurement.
{"formula": "Li2Pb3HfS6", "space_group": "C2/m", "property": "refractive index and optical absorption", "method": {"name": "r²SCAN by independent particles, moved to HSE06's gap, without excitons, local fields, phonons or spin–orbit coupling", "program": "dft", "known_error": "In our tests on 54 crystals with direct gaps over 1.2 eV, it missed the refractive index measured below the gap by 3% on average, while Abbe numbers were about a quarter too high, and absorption near the edge was often only half the measured."}, "notes": ["If p, d or f levels of Pb form a band edge, spin–orbit coupling mixes them, which can brighten a weak or forbidden transition, though not one that parity forbids, and can shrink the spread between polarisations.", "The onsets share the error of HSE06's gap. In our tests on 56 compounds of Tl, Pb or Bi, HSE06 without spin–orbit coupling missed the measured gap by 0.5 eV on average, and was usually too wide.", "Coordinates of k are in the reciprocal axes of the conventional cell.", "The remaining notes are on the crystal's structure and ground state.", "Without spin–orbit coupling, the gap in r²SCAN of a compound of Pb, Bi or Po can be far wider than the real one, as it is in PbTe and Bi₂Te₃.", "With spin–orbit coupling a gap in r²SCAN is usually too narrow, so it needn't be nearer the real one than the gap without."], "caution": "Some of these results are doubtful; see the notes after them.", "structure": {"cell": {"a": 6.865, "b": 11.946, "c": 6.944, "beta": 107.63}, "sites": [["Li", "4g", 0, 0.1844, 0], ["Pb", "2c", 0, 0, 0.5], ["Pb", "4h", 0, 0.3328, 0.5], ["Hf", "2b", 0, 0.5, 0], ["S", "4i", 0.2724, 0, 0.2371], ["S", "8j", 0.2306, 0.3465, 0.2079]], "relaxed_in": "r²SCAN", "starting_structure": "a calculated one from the Alexandria database"}, "values": {"refractive_index_at_long_wavelengths": 2.88, "electronic_permittivity": 8.3, "refractive_index_at_589_nm": 3.21, "refractive_index_at_589_nm_by_polarisation": {"along a": 3.08, "along b": 3.09, "perpendicular to the ab plane": 3.43}, "birefringence_at_long_wavelengths": 0.236, "birefringence_at_589_nm": 0.353, "abbe_number": null, "onset_of_direct_absorption_at_1_per_μm_eV": 2.51, "onset_above_band_gap_eV": 0.61, "onset_of_direct_absorption_at_10_per_μm_eV": 2.99, "direct_absorption_at_589_nm_per_μm": 0, "efficiency_of_an_ideal_solar_cell_0.5_μm_thick_by_direct_absorption_percent": 9.4}, "ground_state": {"method": "r²SCAN", "program": "dft", "energy_above_hull_meV_per_atom": 60, "magnetic_order": "none"}, "notes_on_the_results": {"notes": ["Every transition is moved up by 0.28 eV, which makes the least direct gap 2.22 eV, as in HSE06. The band gap in HSE06 is 1.90 eV, and without phonons nothing is absorbed between the two.", "The transition across r²SCAN's least direct gap, at the zone-boundary point k = (0, 0, 0.5), is weak: its Kane energy 2|p|²/m is 0.12 eV, as a mean over polarisations. The first transition at that point whose mean Kane energy is 1 eV or more lies 0.78 eV higher.", "Some polarisation reaches 1 per μm at 2.44 eV, and at 2.65 eV all of them do, a spread of 0.21 eV. The first polarisation lies along b and the last at 43° from a, 90° apart.", "Up to 9 eV, the mean ε₂, smoothed by 0.1 eV, has a peak of 16 at 5.0 eV.", "The mean index rises by 0.3405 from 656 to 486 nm, for an Abbe number of 6.5, which doesn't count, since the crystal absorbs at or near those wavelengths.", "Sunlight (AM1.5G) offers 16.9 mA/cm² above the band gap of 1.90 eV, of which a film 500 nm thick on a mirror, with no reflection at its front, absorbs 6.5 by direct transitions. With only the radiative loss of a perfect absorber with that gap, a film's efficiency would be 9.4%. With so indirect a gap a real film also absorbs with a phonon's help, as silicon does, and could be far more efficient.", "Spin–orbit coupling, which is left out, narrows the least direct gap by 0.37 eV, and may move the onsets by as much. The absorption at 589 nm could then be much stronger. A solar cell's efficiency could be far from this one."]}, "run_times": {"this_property": ["HSE06 single point with band energies (12 atoms, 36 k-points, bands at 4 k-points): 16 s on 16 vCPUs (Intel Xeon).", "r²SCAN single point with independent-particle optics (12 atoms, 4×4×4 k-mesh, 111 bands, k·p interpolation between the k-points): 64 s on 4 vCPUs (Intel Xeon).", "r²SCAN single point with independent-particle optics (12 atoms, 4×4×4 k-mesh, 1 k-point for the optics, 26 empty bands): 17 s on 4 vCPUs (Intel Xeon).", "Together these used 9.7 vCPU-minutes."]}}